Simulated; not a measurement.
{"series": "Guests making the same hops into vacancies of amorphous Ti₃₅Al₁₅N₅₀, in which only the guest changes", "guest": "Re", "host": "amorphous Ti₃₅Al₁₅N₅₀", "what": "One Re atom on a site of Ti, hopping into a vacancy of that site's element beside it. A real glass needn't diffuse by vacancies, which can close up, above all when it's warm.", "method": "Plane-wave PAW DFT in our DFT code, in neutral cells at the host's own lattice, with a Gaussian smearing of 0.1 eV and no vibrational terms. r²SCAN relaxed the atoms to about 0.025 eV/Å, and ran climbing-image elastic bands to 0.06, at the one k-point (¼, ¼, ¼) and without the program's default test that a top has only one unstable direction. Its energies are single points with a search for lower electronic states, on a shifted 2×2×2 mesh, with a smooth cutoff centred on 510 eV, and are extrapolated to no smearing. PBEsol and RPBE have the same structures, scaled to the host's volume in that functional, with no relaxation or search of their own, so a very low barrier can come out negative. They start from r²SCAN's state, or for a foreign guest from V to Ni afresh, with a moment on it.", "search": "The learned potential PET-MAD-S 1.6 tried 24 random vacancies, each with up to three of its nearest like atoms. 23 stayed open at both ends of a hop with a barrier, and each took its easiest such hop. r²SCAN ran 12 of them for the host's own atom, and these are among those that it confirmed. So they aren't a fair sample of all its sites, and probably favour that atom over a guest. A guest starts from that atom's band. The potential also relaxed three bowed paths for it, and r²SCAN ran the lowest that went another way, if that was about as low. Other neighbours' hops, and the vacancy's way back round the guest, weren't tried.", "definitions": "The substitution energy is that of exchanging a host atom for the guest, with both elements as reservoirs. It and the binding count from any lower state to which the host relaxed once its atom was put back (host_settled_by_eV). A vacancy's formation energy is against its own element too. The binding is positive where the guest makes the vacancy cheaper to form. The barrier is the path's top over its start. The activation over the host's own atom is the guest's barrier, less that atom's on the same hop and less the binding. An element's reference is its crystal, relaxed in each functional: hexagonal close-packed Re; hexagonal close-packed Ti. A rate is (kT/h) exp(−barrier/kT), with that prefactor assumed, for a guest that is already at the start. It ignores the hop back, and so is no rate of diffusion. Neighbours lie within 0.45 Å of the sum of the two covalent radii. Charges and volumes are Bader's, and are null where the program warned of unstable basins at or beside the guest, and for Be, whose charges proved erratic. Moments are Hirshfeld's, and in a host that is otherwise no magnet a small one on the cell alone may be an artefact. atoms_near lists those within 3.6 Å of the guest, by their x, y and z from it in Å. band is at the one k-point, and gives each image's distance of the guest from its start in Å, and its energy in eV. Of the other bands, an unfinished one was usually stopped as too high, so its top is no saddle, and one to no well ends under 0.05 eV below its top. band's_warnings are the program's own codes. estimated_change_at_a_relaxed_volume_eV comes from the pressures and the bulk modulus, and isn't included in any value.", "lab_check": "This sort of host hasn't been checked. In metallic glasses, changes between guests in the main method's mean activation over the host's own atom missed those in measured activation energies of diffusion by 105% of their size.", "known_errors": "Sites differ, and one guest's barriers in one host scatter by a median 60% of their mean. A missed path leaves a barrier too high. Twice as many bowed paths from another seed moved 48 barriers by a mean of 0.000 eV (0.0% of their mean size). Going from the one k-point to the mesh moved 1309 barriers of voids and vacancies by a mean of 0.05 eV (5% of their mean size), and a 3×3×3 mesh then moved 16 voids' barriers by a mean of 0.02 eV (1% of their mean size). VASP's r²SCAN, on the same structures, differed from 23 barriers by a mean of 0.005 eV (0.5% of their mean size). The test of a top's order left 13 voids' barriers unchanged, 12 of them in metallic glasses. Three more, in trial cells of nitrides, gave no comparison, as the repeat found a lower start. No larger cell was tried.", "the_host": {"cells": "3 periodic cells with no surface, chosen from four or five for a low energy and no strong Bragg peak, though so small a cell can be partly ordered or demixed. Learned potentials quenched them from the melt (NEP89, under 1 GPa, at about 400 K/ps; PET-MAD-S 1.6 at about 200 K/ps), with springs to keep hot anions from pairing. The learned PET-MAD-S 1.6 annealed each briefly and kept whichever of 430 or more local disturbances, swaps of unlike atoms among them, lowered it, and r²SCAN relaxed it to about zero stress. Such a glass can still settle further, and a deposited film can be more porous, less pure or crystalline.", "atoms_in_a_cell": {"Al": 18, "N": 60, "Ti": 42}, "in_r²SCAN_without_spin": {"density_g_cm3": 4.16, "one_cell's_rough_bulk_modulus_GPa": 170, "states_at_the_Fermi_level_per_eV_and_atom": 0.29, "mean_Bader_charges_e": {"Al": 2.34, "N": -1.94, "Ti": 1.77}}}, "over_the_hops": {"on_Ti_sites": {"substitution_energy_eV": {"count": 4, "mean": {"r²SCAN": 3.45, "PBEsol": 3.23, "RPBE": 3.21}, "r²SCAN's_range": [2.86, 4.05], "r²SCAN's_standard_error": 0.25, "methods'_agreement_beyond_0.05_eV": {"on_each_member's_sign": {"agree": 4, "disagree": 0}, "on_each_pair's_order": {"agree": 6, "disagree": 0}}}, "binding_to_the_vacancy_eV": {"count": 3, "mean": {"r²SCAN": -0.03, "PBEsol": -0.09, "RPBE": -0.01}, "r²SCAN's_range": [-0.26, 0.09], "r²SCAN's_standard_error": 0.12, "methods'_agreement_beyond_0.05_eV": {"on_each_member's_sign": {"agree": 2, "disagree": 1}, "on_each_pair's_order": {"agree": 2, "disagree": 0, "too_close_to_tell": 1}}}, "barrier_eV": {"count": 4, "mean": {"r²SCAN": 0.66, "PBEsol": 0.75, "RPBE": 0.71}, "r²SCAN's_range": [0.18, 1.09], "r²SCAN's_standard_error": 0.19, "methods'_agreement_beyond_0.05_eV": {"on_each_member's_sign": {"agree": 4, "disagree": 0}, "on_each_pair's_order": {"agree": 5, "disagree": 1}}}, "activation_over_the_host's_own_atom_eV": {"count": 3, "mean": {"r²SCAN": 0.23, "PBEsol": 0.37, "RPBE": 0.31}, "r²SCAN's_range": [-0.39, 1.04], "r²SCAN's_standard_error": 0.43, "methods'_agreement_beyond_0.05_eV": {"on_each_member's_sign": {"agree": 2, "disagree": 0, "too_close_to_tell": 1}, "on_each_pair's_order": {"agree": 3, "disagree": 0}}}}}, "hops": [{"hop": 1, "cell": 1, "between_sites_of": "Ti", "barrier_eV": {"r²SCAN": 1.09, "PBEsol": 1.25, "RPBE": 1.16}, "end_over_start_eV": {"r²SCAN": -0.98, "PBEsol": -0.73, "RPBE": -1.11}, "substitution_energy_eV": {"r²SCAN": 3.28, "PBEsol": 3.18, "RPBE": 3.11}, "binding_to_the_vacancy_eV": {"r²SCAN": -0.26, "PBEsol": -0.34, "RPBE": -0.25}, "activation_over_the_host's_own_atom_eV": {"r²SCAN": 1.04, "PBEsol": 1.19, "RPBE": 1.04}, "barrier_of_the_host's_own_atom_eV": {"r²SCAN": 0.31, "PBEsol": 0.4, "RPBE": 0.37}, "vacancy's_formation_energy_with_no_guest_eV": {"r²SCAN": 3.22, "RPBE": 2.9}, "log10_of_the_hop's_rate_per_s": {"100 °C": {"r²SCAN": -1.9, "PBEsol": -4.0, "RPBE": -2.8, "spread": 2.1}, "400 °C": {"r²SCAN": 5.0, "PBEsol": 3.8, "RPBE": 4.5, "spread": 1.2}}, "in_r²SCAN": {"with_no_vacancy": {"distance_from_the_site_Å": 0.1, "neighbours": {"Al": {"count": 1, "shortest_Å": 3.14, "mean_Å": 3.14}, "N": {"count": 4, "shortest_Å": 2.06, "mean_Å": 2.1}, "Ti": {"count": 7, "shortest_Å": 2.69, "mean_Å": 2.91}}, "charge_e": 0.58, "volume_Å³": 20.2, "moment_μB": 0.2, "cell's_moment_μB": 0.3}, "at_the_start": {"neighbours": {"N": {"count": 4, "shortest_Å": 1.97, "mean_Å": 2.08}, "Ti": {"count": 7, "shortest_Å": 2.61, "mean_Å": 3.02}}, "charge_e": 0.87, "volume_Å³": 19.2, "moment_μB": 0.0, "cell's_moment_μB": 0.5, "atoms_near": "N -0.20 1.72 0.94; N 1.97 -0.19 0.38; N -0.91 -1.37 -1.33; N -0.76 -1.10 1.77; Ti 1.23 -1.27 1.92; Ti -1.37 -2.35 0.41; Ti 1.74 1.69 1.32; Ti -0.64 0.65 2.65; Ti 2.89 1.03 -0.94; Al -0.46 -0.76 -3.10; N 1.44 0.54 2.93; Ti 0.52 2.48 -2.39; N -3.30 0.81 -0.81; Ti 2.97 -1.84 -0.18; N 0.57 0.72 -3.41"}, "at_the_top": {"neighbours": {"N": {"count": 4, "shortest_Å": 2.0, "mean_Å": 2.09}, "Ti": {"count": 5, "shortest_Å": 2.58, "mean_Å": 2.97}}, "charge_e": 1.2, "volume_Å³": 17.5, "moment_μB": 0.7, "cell's_moment_μB": 1.2, "moment's_size_in_each_method_μB": {"r²SCAN": 0.7, "PBEsol": 0.1, "RPBE": 0.5}, "atoms_near": "N 0.43 1.69 0.97; N 0.17 -1.15 1.73; N -0.12 -1.59 -1.41; N -1.92 0.62 -0.78; Ti -0.49 -2.50 0.40; N 2.74 -0.34 0.28; Ti 0.26 0.57 2.72; Ti 2.35 1.45 1.05; Ti 2.17 -1.34 1.90; Al 0.50 -0.91 -3.12; Ti -3.29 -0.60 0.05; Al -1.82 -1.69 -2.30; N -2.44 -2.40 0.26; Al -1.54 1.26 -2.84"}, "moving_most_across_the_top": "the guest", "at_the_end": {"neighbours": {"Al": {"count": 2, "shortest_Å": 2.95, "mean_Å": 3.04}, "N": {"count": 4, "shortest_Å": 1.86, "mean_Å": 1.94}, "Ti": {"count": 4, "shortest_Å": 2.67, "mean_Å": 2.96}}, "charge_e": 1.44, "volume_Å³": 16.5, "moment_μB": 0.0}, "jump_Å": 2.84, "neighbours_left_behind": 8, "other_atoms_that_moved_over_1_Å": ["N 1.1"], "band": [[0.0, 0.0], [0.2, 0.19], [0.9, 1.18], [1.6, 0.05], [1.5, -0.48], [1.6, -0.3], [1.9, 0.5], [1.9, 0.59], [2.1, 0.5], [2.4, -0.16], [2.8, -0.85]], "moved_with_spin": false, "rise_in_the_cell's_pressure_from_start_to_top_GPa": -0.12, "estimated_change_at_a_relaxed_volume_eV": {"barrier": -0.01}}}, {"hop": 2, "cell": 1, "between_sites_of": "Ti", "barrier_eV": {"r²SCAN": 0.62, "PBEsol": 0.87, "RPBE": 0.72}, "end_over_start_eV": {"r²SCAN": -0.39, "PBEsol": -0.42, "RPBE": -0.4}, "substitution_energy_eV": {"r²SCAN": 2.86, "PBEsol": 2.59, "RPBE": 2.63}, "binding_to_the_vacancy_eV": {"r²SCAN": 0.09, "PBEsol": 0.12, "RPBE": 0.1}, "activation_over_the_host's_own_atom_eV": {"r²SCAN": -0.39, "PBEsol": -0.22, "RPBE": -0.19}, "barrier_of_the_host's_own_atom_eV": {"r²SCAN": 0.92, "PBEsol": 0.98, "RPBE": 0.81}, "log10_of_the_hop's_rate_per_s": {"100 °C": {"r²SCAN": 4.5, "PBEsol": 1.1, "RPBE": 3.2, "spread": 3.4}, "400 °C": {"r²SCAN": 8.5, "PBEsol": 6.6, "RPBE": 7.8, "spread": 1.9}}, "in_r²SCAN": {"with_no_vacancy": {"distance_from_the_site_Å": 0.1, "neighbours": {"Al": {"count": 2, "shortest_Å": 2.48, "mean_Å": 2.65}, "N": {"count": 4, "shortest_Å": 1.97, "mean_Å": 2.12}, "Ti": {"count": 5, "shortest_Å": 2.77, "mean_Å": 2.95}}, "charge_e": null, "moment_μB": 0.0, "cell's_moment_μB": 1.0}, "at_the_start": {"neighbours": {"Al": {"count": 2, "shortest_Å": 2.41, "mean_Å": 2.62}, "N": {"count": 4, "shortest_Å": 1.97, "mean_Å": 2.12}, "Ti": {"count": 4, "shortest_Å": 2.91, "mean_Å": 2.96}}, "charge_e": 0.2, "volume_Å³": 21.7, "moment_μB": 0.1, "cell's_moment_μB": 0.5, "atoms_near": "N 1.62 -1.09 -0.25; N -0.24 0.95 -1.72; N 0.99 0.41 1.89; N -1.36 1.71 0.94; Al -1.51 -1.88 -0.07; Al 2.60 -0.31 1.06; Ti -0.69 2.73 -0.73; Ti 0.90 -2.47 -1.30; Ti -0.89 0.85 2.67; Ti -0.70 -0.63 -2.91; N 1.17 -1.44 -3.08"}, "at_the_top": {"neighbours": {"Al": {"count": 2, "shortest_Å": 2.5, "mean_Å": 2.6}, "N": {"count": 4, "shortest_Å": 2.07, "mean_Å": 2.23}, "Ti": {"count": 4, "shortest_Å": 2.47, "mean_Å": 2.91}}, "charge_e": 0.02, "volume_Å³": 22.0, "moment_μB": 0.0, "atoms_near": "N -0.99 1.37 -1.19; N 1.55 -1.42 0.54; N 0.51 0.77 2.01; Ti 0.39 -2.35 -0.67; N 0.42 -0.94 -2.27; Al -2.04 -1.30 0.61; Al 2.16 -0.05 1.61; Ti -1.42 -0.18 -2.41; Ti -1.30 0.96 2.49; N 1.51 2.52 -1.29; Ti -1.40 3.09 -0.25; N -2.19 2.32 1.50; Al 2.13 2.84 0.47"}, "moving_most_across_the_top": "the guest", "at_the_end": {"neighbours": {"Al": {"count": 1, "shortest_Å": 3.17, "mean_Å": 3.17}, "N": {"count": 4, "shortest_Å": 1.91, "mean_Å": 1.99}, "Ti": {"count": 5, "shortest_Å": 2.52, "mean_Å": 2.89}}, "charge_e": 1.1, "volume_Å³": 17.1, "moment_μB": 0.0}, "jump_Å": 2.2, "neighbours_left_behind": 4, "other_atoms_that_moved_over_1_Å": ["Ti 1.5"], "band": [[0.0, 0.0], [0.1, -0.04], [0.0, 0.0], [0.0, 0.1], [0.1, 0.14], [0.2, -0.04], [0.5, -0.01], [1.0, 0.6], [1.6, 0.48], [2.2, -0.34]], "band's_warnings": ["neb_end_point"], "moved_with_spin": false, "rise_in_the_cell's_pressure_from_start_to_top_GPa": -0.52, "estimated_change_at_a_relaxed_volume_eV": {"barrier": -0.02}}, "notes_on_the_results": {"doubts": ["At the end, a host atom lies over 1 Å from its place in the hop of the host's own atom."]}}, {"hop": 3, "cell": 2, "between_sites_of": "Ti", "doubts": ["Some of these results are doubtful; see the notes after them."], "barrier_eV": {"r²SCAN": 0.75, "PBEsol": 0.81, "RPBE": 0.71}, "end_over_start_eV": {"r²SCAN": -0.48, "PBEsol": -0.4, "RPBE": -0.44}, "substitution_energy_eV": {"r²SCAN": 3.6, "RPBE": 3.33}, "binding_to_the_vacancy_eV": {"r²SCAN": 0.09, "PBEsol": -0.05, "RPBE": 0.12}, "activation_over_the_host's_own_atom_eV": {"r²SCAN": 0.03, "PBEsol": 0.14, "RPBE": 0.06}, "barrier_of_the_host's_own_atom_eV": {"r²SCAN": 0.62, "PBEsol": 0.72, "RPBE": 0.52}, "vacancy's_formation_energy_with_no_guest_eV": {"r²SCAN": 2.84, "PBEsol": 3.07, "RPBE": 2.36}, "log10_of_the_hop's_rate_per_s": {"100 °C": {"r²SCAN": 2.8, "PBEsol": 2.0, "RPBE": 3.3, "spread": 1.3}, "400 °C": {"r²SCAN": 7.6, "PBEsol": 7.1, "RPBE": 7.8, "spread": 0.7}}, "in_r²SCAN": {"with_no_vacancy": {"distance_from_the_site_Å": 0.0, "neighbours": {"N": {"count": 6, "shortest_Å": 1.99, "mean_Å": 2.16}, "Ti": {"count": 7, "shortest_Å": 2.5, "mean_Å": 2.81}}, "charge_e": 1.34, "volume_Å³": 13.1, "moment_μB": 0.0, "cell's_moment_μB": 0.4}, "at_the_start": {"neighbours": {"Al": {"count": 1, "shortest_Å": 2.85, "mean_Å": 2.85}, "N": {"count": 5, "shortest_Å": 1.96, "mean_Å": 2.09}, "Ti": {"count": 6, "shortest_Å": 2.56, "mean_Å": 2.81}}, "charge_e": 1.14, "volume_Å³": 14.9, "moment_μB": 0.0, "cell's_moment_μB": 0.7, "atoms_near": "N 0.67 1.46 -1.13; N 0.40 -1.96 -0.16; N -1.41 1.38 0.69; N -1.68 -0.68 -1.09; N 0.97 1.01 1.81; Ti -0.94 0.21 2.37; Ti -0.75 0.78 -2.38; Ti 0.20 2.62 0.50; Ti -1.74 -2.06 0.49; Al 2.63 0.55 0.95; Ti -0.37 -2.09 -1.96; N -2.38 -0.83 1.74; Ti -3.30 0.43 0.42; N 0.21 -0.74 -3.31; N -0.07 -1.63 3.11"}, "at_the_top": {"neighbours": {"Al": {"count": 1, "shortest_Å": 3.11, "mean_Å": 3.11}, "N": {"count": 4, "shortest_Å": 1.96, "mean_Å": 2.06}, "Ti": {"count": 6, "shortest_Å": 2.49, "mean_Å": 2.81}}, "charge_e": 1.21, "volume_Å³": 14.2, "moment_μB": 0.0, "cell's_moment_μB": 0.5, "atoms_near": "N 0.65 1.60 -0.91; N 0.15 -1.98 0.05; N -1.33 1.42 0.89; N -1.89 -0.54 -0.86; Ti -0.84 0.92 -2.16; Ti -0.86 0.30 2.52; N 2.66 -0.36 -0.18; Ti -0.56 -1.97 -1.80; N 1.11 1.15 2.22; Ti 0.25 2.65 0.72; Ti -1.81 -2.02 0.68; Al 2.72 0.56 1.41; N -2.31 -0.76 1.96; N 0.07 -0.59 -3.12; Ti -3.33 0.46 0.66"}, "moving_most_across_the_top": "N, 2.7 Å from the guest", "at_the_end": {"neighbours": {"N": {"count": 4, "shortest_Å": 1.86, "mean_Å": 1.98}, "Ti": {"count": 6, "shortest_Å": 2.84, "mean_Å": 3.08}}, "charge_e": 1.38, "volume_Å³": 17.0, "moment_μB": 0.0}, "jump_Å": 2.7, "neighbours_left_behind": 9, "other_atoms_that_moved_over_1_Å": ["N 1.5"], "band": [[0.0, 0.0], [0.1, 0.27], [0.2, 0.79], [0.7, 0.48], [1.1, -0.28], [1.4, -1.16], [1.6, -0.42], [1.8, 0.35], [2.3, 0.18], [2.7, -0.48], [2.7, -0.47]], "band's_warnings": ["neb_end_point"], "moved_with_spin": false, "rise_in_the_cell's_pressure_from_start_to_top_GPa": 0.11, "estimated_change_at_a_relaxed_volume_eV": {"barrier": 0.0}}, "notes_on_the_results": {"doubts": ["Between its ends the band dips 0.7 eV below both, so the barrier isn't that of leaving the lowest state on the way."]}}, {"hop": 4, "cell": 3, "between_sites_of": "Ti", "no_binding": "The guest's places with and without the vacancy are 2.1 Å apart, so the difference between two sites would count as binding.", "barrier_eV": {"r²SCAN": 0.18, "PBEsol": 0.08, "RPBE": 0.27}, "end_over_start_eV": {"r²SCAN": -1.07, "PBEsol": -1.52, "RPBE": -1.08}, "substitution_energy_eV": {"r²SCAN": 4.05, "PBEsol": 3.8, "RPBE": 3.75}, "barrier_of_the_host's_own_atom_eV": {"r²SCAN": 0.59, "PBEsol": 0.45, "RPBE": 0.56}, "vacancy's_formation_energy_with_no_guest_eV": {"r²SCAN": 2.75, "PBEsol": 3.31, "RPBE": 2.3}, "log10_of_the_hop's_rate_per_s": {"100 °C": {"r²SCAN": 10.4, "PBEsol": 11.8, "RPBE": 9.2, "spread": 2.6}, "400 °C": {"r²SCAN": 11.8, "PBEsol": 12.5, "RPBE": 11.1, "spread": 1.4}}, "in_r²SCAN": {"with_no_vacancy": {"distance_from_the_site_Å": 0.5, "neighbours": {"Al": {"count": 3, "shortest_Å": 2.65, "mean_Å": 2.8}, "N": {"count": 6, "shortest_Å": 2.09, "mean_Å": 2.18}, "Ti": {"count": 3, "shortest_Å": 2.55, "mean_Å": 2.7}}, "charge_e": 1.17, "volume_Å³": 13.4, "moment_μB": 0.0, "cell's_moment_μB": 1.8}, "at_the_start": {"neighbours": {"Al": {"count": 2, "shortest_Å": 3.06, "mean_Å": 3.11}, "N": {"count": 3, "shortest_Å": 1.89, "mean_Å": 1.93}, "Ti": {"count": 5, "shortest_Å": 2.43, "mean_Å": 3.0}}, "charge_e": 1.02, "volume_Å³": 17.9, "moment_μB": 0.0, "cell's_moment_μB": 0.6, "atoms_near": "N -0.86 1.68 0.05; N -1.08 -1.61 -0.11; N 1.71 0.69 0.62; Ti -0.41 -1.05 -2.16; N 0.32 -0.17 2.72; Ti 1.24 2.55 -0.10; Ti -1.07 2.09 -1.85; N 1.44 -2.39 -1.20; Al 1.39 1.30 2.39; Al -2.89 -1.21 -0.43; N -2.35 -0.66 -2.25; Ti 3.28 0.43 -0.38; Ti -0.08 -3.31 -0.79; Al -2.00 2.62 1.16; N 0.65 2.84 -2.06"}, "at_the_top": {"neighbours": {"Al": {"count": 1, "shortest_Å": 2.67, "mean_Å": 2.67}, "N": {"count": 3, "shortest_Å": 1.99, "mean_Å": 2.07}, "Ti": {"count": 5, "shortest_Å": 2.41, "mean_Å": 2.95}}, "charge_e": 0.27, "volume_Å³": 20.3, "moment_μB": 0.0, "cell's_moment_μB": 1.4, "atoms_near": "N 1.07 1.49 0.79; N -1.70 -1.07 0.35; N 1.01 -1.90 -0.41; Ti -1.14 -0.15 -2.12; Al 1.52 -0.67 -2.10; Ti -0.77 -2.60 -0.64; Ti 2.61 1.23 -0.28; N -1.53 2.52 -0.03; N -0.25 0.62 3.04; Ti 0.36 3.14 0.03; Al 0.73 2.09 2.55; Al -3.37 -0.38 -0.08; N 2.02 -1.52 2.28; Ti 2.91 -1.89 0.45; N 2.63 0.89 -2.25; N -3.07 0.13 -1.85"}, "moving_most_across_the_top": "the guest", "at_the_end": {"neighbours": {"Al": {"count": 1, "shortest_Å": 3.09, "mean_Å": 3.09}, "N": {"count": 6, "shortest_Å": 2.01, "mean_Å": 2.15}, "Ti": {"count": 6, "shortest_Å": 2.64, "mean_Å": 2.9}}, "charge_e": 1.32, "volume_Å³": 13.6, "moment_μB": 0.0, "cell's_moment_μB": 0.3}, "jump_Å": 1.98, "neighbours_left_behind": 4, "other_atoms_that_moved_over_1_Å": [], "band": [[0.0, 0.0], [0.3, 0.02], [1.1, 0.26], [1.4, 0.22], [1.5, -0.04], [1.5, -0.48], [1.8, -0.88], [1.9, -1.08], [1.8, -0.46], [1.8, -0.32], [2.0, -1.02]], "band's_warnings": ["neb_end_point"], "other_bands'_tops_eV": ["0.84"], "moved_with_spin": false, "rise_in_the_cell's_pressure_from_start_to_top_GPa": -0.67, "estimated_change_at_a_relaxed_volume_eV": {"barrier": 0.01}}}], "run_times": ["r²SCAN relaxations and elastic bands in our DFT code, for a hop into a vacancy, 4 runs (119 atoms): 36 to 44 s each on one H200.", "searches for lower electronic states, and single points in r²SCAN, PBEsol and RPBE, in our DFT code, 6 runs (119 to 120 atoms): 34 to 154 s each on one H200.", "a search for paths on the learned potential PET-MAD-S 1.6, 4 runs (119 atoms): 734 to 988 s each on 4 vCPUs (AMD EPYC).", "r²SCAN relaxations and elastic bands in our DFT code, for a hop into a vacancy, 4 runs (119 atoms): 70 to 214 s each on one H100.", "searches for lower electronic states, and single points in r²SCAN, PBEsol and RPBE, in our DFT code, 9 runs (119 to 120 atoms): 42 to 158 s each on one H100.", "r²SCAN relaxations in our DFT code, of a guest on the host's site, 4 runs (120 atoms): 130 to 153 s each on 8 vCPUs (AMD EPYC 9755).", "r²SCAN relaxation of an element's crystal in our DFT code, 2 runs (2 atoms): 12 to 13 s each on 8 vCPUs (AMD EPYC).", "PBEsol relaxation of an element's crystal in our DFT code, 2 runs (2 atoms): 8 to 9 s each on 8 vCPUs (AMD EPYC).", "RPBE relaxation of an element's crystal in our DFT code, 2 runs (2 atoms): 8 to 10 s each on 8 vCPUs (AMD EPYC)."]}